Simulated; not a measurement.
{"formula": "ScMgIr2", "space_group": "Fm-3m", "property": "relaxed structure and formation energy", "method": {"name": "r²SCAN", "program": "our DFT code", "known_error": "On alloys and other crystals with few anions or none in our tests, it missed measured formation enthalpies by 0.05 eV per atom and volumes by 1.5% on average. Its competing phases and elements may have used any of our builds. Put on one zero, their energies agreed within 0.13 meV per atom in nine of ten, but about one magnetic run in fifty ended in another state."}, "notes": ["A learned potential took the relaxation's first steps, and DFT finished it. No distortion of lower symmetry was looked for, except any that an order of spins or orbitals brings, so the crystal may be unstable against one.", "The values with spin–orbit coupling rest on a further run, with no atom moved. All the others leave it out. In our tests on six compounds, our DFT code and VASP differed by 0.01 eV per atom on average in the coupling's effect on the formation energy.", "The hull is built from a list of measured and predicted phases of these elements, in the same method. Most of those were relaxed by a learned potential and then loosely by DFT, which in a few left the potential's cell as it was.", "In our tests the cohesive energies of 22 transition metals missed by 0.4 eV per atom on average, and a compound carries its elements' errors in proportion.", "The states at the Fermi level are averaged over about 0.1 eV.", "The formation energy is relative to hcp Sc (ferromagnetic in r²SCAN, unlike the real metal; the moments lower that metal by about 40 meV per Sc atom), hcp Mg and fcc Ir.", "The relaxed crystal is itself among the listed phases, one from the Materials Project."], "caution": "Some of these results are doubtful; see the notes after them.", "structure": {"cell": {"a": 6.304}, "sites": [["Sc", "4a", 0, 0, 0], ["Mg", "4b", 0.5, 0.5, 0.5], ["Ir", "8c", 0.25, 0.25, 0.25]], "relaxed_in": "r²SCAN", "before_relaxation": {"source": "a calculated one from the Open Quantum Materials Database", "space_group": "Fm-3m", "cell": {"a": 6.342}, "sites": [["Sc", "4a", 0, 0, 0], ["Mg", "4b", 0.5, 0.5, 0.5], ["Ir", "8c", 0.25, 0.25, 0.25]]}}, "values": {"formation_energy_eV_per_atom": -0.765, "energy_above_hull_meV_per_atom": 10, "cohesive_energy_eV_per_atom": 5.76, "band_gap_eV": 0.0, "states_at_fermi_level_per_eV_per_atom": 0.4, "unenhanced_sommerfeld_coefficient_mJ_per_K2_per_mol_of_atoms": 0.94, "density_g_per_cm3": 12.03, "volume_Å3_per_atom": 15.66, "magnetic_order": "none", "formation_energy_with_spin_orbit_eV_per_atom": -0.739, "band_gap_with_spin_orbit_eV": 0.0, "states_at_fermi_level_with_spin_orbit_per_eV_per_atom": 0.41, "dimensions_of_bonding": 3, "is_polar": false, "nearest_neighbours_Å": {"Mg–Ir": 2.73, "Sc–Ir": 2.73}, "neighbours": {"Sc": "8 Ir at 2.73 Å and 6 Mg at 3.15 Å", "Mg": "8 Ir at 2.73 Å and 6 Sc at 3.15 Å", "Ir": "4 Sc at 2.73 Å, 4 Mg at 2.73 Å and 6 Ir at 3.15 Å"}, "lowest_mixture_of_other_formulas": [{"formula": "Sc3MgIr4", "space_group": "R-3m", "share_of_atoms": 0.667, "formation_energy_eV_per_atom": -0.961, "structure_is_from": "Alexandria"}, {"formula": "MgIr", "space_group": "Cmce", "share_of_atoms": 0.333, "formation_energy_eV_per_atom": -0.401, "structure_is_from": "the Materials Project"}], "energy_above_that_mixture_meV_per_atom": 10}, "notes_on_the_results": {"notes": ["Another structure of this formula, one from Alexandria in space group P4/mmm, lies 3 meV per atom below the crystal, which counts as a tie, and has nearly the same volume.", "No lower state came from starting with parallel spins."]}, "run_times": {"relaxation_and_ground_state": ["The learned potential PET-MAD, first guess at the structure, which DFT may not use (4 atoms): 12 s on 4 vCPUs (Intel Xeon).", "Our DFT code, r²SCAN single point, 4 runs (4 atoms): from 4 s (5×5×5 k-mesh, spin-polarised) to 6 s (8×8×8 k-mesh, spin-polarised, light settings) on 4 vCPUs (AMD EPYC), summing to 19 s.", "Our DFT code, r²SCAN relaxation, 2 runs (4 atoms): 5 s (9×9×9 k-mesh, 2 steps) and 12 s (15×15×15 k-mesh, 5 steps) on 4 vCPUs (AMD EPYC).", "Our DFT code, r²SCAN single point with band energies (4 atoms, 9×9×9 k-mesh, bands at 132 k-points): 6 s on 4 vCPUs (AMD EPYC).", "Our DFT code, r²SCAN single point with density of states (4 atoms, 13×13×13 k-mesh): 10 s on 4 vCPUs (AMD EPYC).", "Our DFT code, r²SCAN+SOC single point with density of states (4 atoms, 13×13×13 k-mesh): 9 s on 16 vCPUs (AMD EPYC).", "Together these used 6.7 vCPU-minutes."]}}